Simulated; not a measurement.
{"formula": "SrClF", "space_group": "P4/nmm", "property": "the elastic constants, and the bulk, shear and Young's moduli", "method": {"name": "small strains, starting from the crystal as relaxed in SCAN", "program": "VASP 6.6.1", "run_in": "SCAN", "as_run": ["VASP strained the relaxed crystal, in SCAN."], "in_general": "The cell is strained slightly along each independent direction, its atoms are relaxed, and the elastic constants are read from the stresses, in the ground state's own method and magnetic order. The moduli are Hill's means for a dense polycrystal at 0 K. They say how a perfect crystal gives at first, and nothing of when it yields or breaks. Our DFT code, VASP or ABINIT gives the forces and stresses, and our own scripts fit the constants to them. Outside our DFT code they also relax the atoms, and they correct VASP's stress for its cutoff."}, "notes": ["VASP strained the relaxed crystal, in SCAN."], "caution": "Some of these results are doubtful; see the notes after them.", "structure": {"origin_choice": 2, "cell": {"a": 4.097, "c": 6.936}, "sites": [["Sr", "2c", 0.25, 0.25, 0.2012], ["Cl", "2c", 0.25, 0.25, 0.6439], ["F", "2a", 0.75, 0.25, 0]], "relaxed_in": "SCAN", "starting_structure": "a measured one from the Crystallography Open Database"}, "values": {"bulk_modulus_in_GPa": null, "shear_modulus_in_GPa": null, "Young's_modulus_in_GPa": null}, "notes_on_the_results": {"notes": ["Stiffness: no reliable result. Two cells with opposite strains lie on average 0.07 meV per atom lower than they would if their stress were linear in the strain, so the stresses give no reliable elastic constants. That happens where the atoms are about to shift off their places, and any strain of that kind tips them.", "A linear fit to the stresses all the same gives, in GPa, C₁₁ = 104, C₁₂ = 31.0, C₁₃ = 47.4, C₃₃ = 87.8, C₄₄ = 32.6, C₆₆ = 33.7 (atoms relaxed under strains of about 1%, x along a and y in the plane of a and b). Hill's mean of those gives a bulk modulus of 60.8 GPa and a shear modulus of 30.4 GPa. These numbers may be far off, and don't count as results."]}, "run_times": {"this_calculation": ["The learned potential PET-OMat, finite-difference Hessian to precondition DFT's relaxation, 5 runs (6 atoms): 8 to 10 s each on 4 vCPUs (AMD EPYC), summing to 47 s.", "VASP, SCAN relaxation in a fixed cell for the elastic constants, 2 runs (6 atoms, 150 k-points, 4 steps): 2.3 to 2.5 min each on 16 vCPUs.", "VASP, SCAN relaxation in a fixed cell for the elastic constants, 3 runs (6 atoms, 150 k-points): from 1.9 min (2 steps) to 2.5 min (3 steps) on 4 vCPUs, summing to 7.0 min.", "Together these used 1.8 vCPU-hours."]}}